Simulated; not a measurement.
{"material": "amorphous Hf₀.₈Sc₀.₂O₁.₉ on monolayer WSe₂", "family": "amorphous insulators on monolayer channels", "design": {"channel": "WSe2", "host": "Hf", "guest": "Sc", "share": 0.2, "nitrogen": 0}, "what": "one cell of amorphous Hf₀.₈Sc₀.₂O₁.₉", "formula": "Hf24Sc6O57", "method": "Quenched from the melt with the learned potential PET-MAD, which also gave the vibrations, and relaxed with its cell in r²SCAN (our DFT code). The gap with vibrations is from one snapshot, so its difference from the gap at rest is noisy. A gap is at Γ. It passes over one filled level for every 20 anions, and up to as many empty ones that are spread over fewer than ten atoms. The optical permittivity is from r²SCAN in VASP.", "check_against_measurements": {"summary": "This method failed its check, against 20 barriers for holes by photoemission on MoS₂ and WS₂ of one or more layers. A change of insulator was 1.31 eV off (root mean square), where 0.5 was allowed and predicting no change gives 1.28. The values were 1.0 eV off, and the worst, one each of TiO₂ and ZnO, 2.5 eV. Three changes of channel on silica were 0.95 eV off, against 0.57. Six conduction edges by internal photoemission were from 0.4 eV too low to 1.4 eV too high. These figures are from before hydrogen was tethered to the anions in the melt. The channel's gap, which the barrier for electrons subtracts, is unchecked, as are the density, the permittivity and the bonds.", "properties": {}}, "caveats": ["By our own rule, a cell is partly crystallised if its cations' strongest Bragg peak is over half a perfect crystal's. Glassy ones have 0.15 to 0.4 of it, and some lie between.", "The hybrid's gaps of these glasses can miss those of real films by about 2 eV either way. Silica's is 9.9 eV against a measured 8.9 (Afanas'ev and Stesmans, 2000)."], "quench_ps": 13.8, "partly_crystallised": false, "density_g_cm3": 8.113, "optical_permittivity_zz": 4.148, "gap_ev": {"r2scan": 4.562, "hse06": 5.666, "dielectric_dependent_pbe0": 6.342, "dielectric_dependent_pbe0_with_vibrations": 6.053}, "cations": {"Hf": {"anions_around": 6.292, "median_bond_angstrom": 2.113}, "Sc": {"anions_around": 6.0, "median_bond_angstrom": 2.104}}, "largest_force_left_ev_angstrom": 0.033, "structure_from_learned_potential": {"lattice_angstrom": [[10.414, 0.0, 0.0], [0.0, 10.414, 0.0], [0.0, 0.0, 10.414]], "sites_fractional": [["Hf", 0.9277, 0.1478, 0.525], ["O", 0.9072, 0.5663, 0.403], ["Hf", 0.2439, 0.5779, 0.755], ["Hf", 0.5946, 0.1985, 0.7307], ["O", 0.6791, 0.8546, 0.224], ["Hf", 0.0946, 0.3984, 0.0415], ["Sc", 0.105, 0.2809, 0.7309], ["O", 0.6924, 0.3665, 0.0798], ["O", 0.4193, 0.5914, 0.8741], ["Hf", 0.2348, 0.8163, 0.4741], ["Sc", 0.7742, 0.6827, 0.3055], ["O", 0.2672, 0.0212, 0.1102], ["Hf", 0.6544, 0.7654, 0.0353], ["O", 0.7085, 0.5952, 0.9097], ["O", 0.9239, 0.7566, 0.2047], ["O", 0.0847, 0.8571, 0.5941], ["O", 0.9898, 0.383, 0.8787], ["O", 0.3965, 0.7653, 0.3563], ["O", 0.6468, 0.5809, 0.4147], ["Hf", 0.8454, 0.9566, 0.269], ["O", 0.9593, 0.4732, 0.1547], ["Hf", 0.3217, 0.6304, 0.0578], ["O", 0.9383, 0.2931, 0.3918], ["O", 0.5112, 0.2688, 0.2335], ["O", 0.8093, 0.8755, 0.9933], ["Sc", 0.0551, 0.6157, 0.2545], ["Hf", 0.4597, 0.8865, 0.7463], ["O", 0.2461, 0.4016, 0.7089], ["O", 0.2672, 0.2872, 0.0622], ["O", 0.8424, 0.8149, 0.4318], ["O", 0.318, 0.6645, 0.5907], ["Hf", 0.8244, 0.4172, 0.5101], ["O", 0.4829, 0.0407, 0.3642], ["O", 0.6199, 0.3892, 0.7565], ["Sc", 0.8687, 0.3106, 0.216], ["Hf", 0.3354, 0.3548, 0.2352], ["O", 0.7209, 0.1321, 0.8879], ["Hf", 0.4137, 0.9306, 0.2178], ["O", 0.5468, 0.7823, 0.5906], ["O", 0.8319, 0.8204, 0.6826], ["O", 0.2472, 0.9658, 0.3473], ["O", 0.8256, 0.5651, 0.6401], ["O", 0.1921, 0.5432, 0.9416], ["O", 0.6747, 0.6101, 0.1582], ["O", 0.0002, 0.0422, 0.3744], ["Hf", 0.4728, 0.6408, 0.4734], ["Hf", 0.3275, 0.1136, 0.4857], ["O", 0.7631, 0.0452, 0.4366], ["Sc", 0.7048, 0.8855, 0.5505], ["O", 0.3253, 0.9513, 0.5942], ["O", 0.5882, 0.841, 0.8736], ["O", 0.7332, 0.2422, 0.5728], ["O", 0.4424, 0.0742, 0.7972], ["O", 0.4271, 0.4794, 0.3616], ["O", 0.4992, 0.2661, 0.9339], ["O", 0.5007, 0.0445, 0.0773], ["Hf", 0.3474, 0.135, 0.9633], ["O", 0.9576, 0.6558, 0.9515], ["O", 0.2453, 0.2218, 0.3391], ["Hf", 0.8179, 0.9638, 0.8155], ["O", 0.7679, 0.1288, 0.195], ["O", 0.943, 0.0741, 0.706], ["O", 0.1707, 0.7414, 0.1226], ["Sc", 0.6206, 0.1809, 0.4082], ["O", 0.0175, 0.9143, 0.8655], ["O", 0.2107, 0.5025, 0.1894], ["O", 0.1092, 0.6864, 0.4226], ["O", 0.282, 0.8494, 0.8162], ["Hf", 0.1456, 0.9783, 0.7362], ["Hf", 0.9548, 0.7033, 0.5623], ["O", 0.1535, 0.139, 0.5896], ["O", 0.0551, 0.6141, 0.7125], ["Hf", 0.595, 0.4598, 0.2448], ["Hf", 0.5651, 0.4647, 0.9195], ["Hf", 0.1237, 0.091, 0.2285], ["O", 0.4498, 0.4854, 0.1033], ["Hf", 0.0113, 0.8169, 0.0317], ["O", 0.1885, 0.1387, 0.8503], ["O", 0.9938, 0.9828, 0.1394], ["O", 0.4539, 0.7746, 0.0962], ["O", 0.033, 0.2369, 0.1386], ["Hf", 0.6394, 0.1785, 0.0572], ["O", 0.7153, 0.3521, 0.3479], ["O", 0.6573, 0.0095, 0.6851], ["O", 0.9588, 0.331, 0.621], ["Hf", 0.8875, 0.5434, 0.826], ["O", 0.4805, 0.2044, 0.5583]]}, "structure_after_r2scan": {"lattice_angstrom": [[10.321, 0.217, 0.075], [0.217, 10.505, 0.109], [0.075, 0.109, 10.324]], "sites_fractional": [["Hf", 0.9218, 0.1484, 0.5243], ["O", 0.9117, 0.5673, 0.4047], ["Hf", 0.2415, 0.5627, 0.7533], ["Hf", 0.5887, 0.2027, 0.7285], ["O", 0.6639, 0.8585, 0.229], ["Hf", 0.0993, 0.3986, 0.0443], ["Sc", 0.0968, 0.2768, 0.7343], ["O", 0.6915, 0.3683, 0.0715], ["O", 0.4156, 0.5937, 0.866], ["Hf", 0.2359, 0.8154, 0.4766], ["Sc", 0.7696, 0.6836, 0.3114], ["O", 0.2784, 0.0177, 0.113], ["Hf", 0.6585, 0.7651, 0.0339], ["O", 0.7014, 0.5942, 0.9084], ["O", 0.9161, 0.7549, 0.2031], ["O", 0.0874, 0.853, 0.6015], ["O", 0.9922, 0.3858, 0.8831], ["O", 0.4074, 0.7619, 0.3599], ["O", 0.6533, 0.5694, 0.4226], ["Hf", 0.846, 0.956, 0.2657], ["O", 0.9592, 0.4719, 0.1568], ["Hf", 0.3225, 0.635, 0.0514], ["O", 0.9404, 0.2951, 0.3938], ["O", 0.5167, 0.269, 0.2306], ["O", 0.8053, 0.8881, 0.0055], ["Sc", 0.0535, 0.6123, 0.2582], ["Hf", 0.4608, 0.8889, 0.7498], ["O", 0.2462, 0.3875, 0.7143], ["O", 0.2753, 0.2884, 0.0651], ["O", 0.8386, 0.8154, 0.4296], ["O", 0.3162, 0.6579, 0.5926], ["Hf", 0.8184, 0.4223, 0.5101], ["O", 0.4898, 0.039, 0.3705], ["O", 0.6149, 0.3948, 0.7446], ["Sc", 0.8717, 0.308, 0.2143], ["Hf", 0.3377, 0.3544, 0.2396], ["O", 0.7201, 0.1355, 0.8807], ["Hf", 0.4348, 0.9275, 0.2221], ["O", 0.5461, 0.7803, 0.5931], ["O", 0.8309, 0.8239, 0.6795], ["O", 0.2555, 0.965, 0.3509], ["O", 0.8239, 0.5707, 0.6394], ["O", 0.1901, 0.5456, 0.9426], ["O", 0.6791, 0.612, 0.1627], ["O", 0.9984, 0.0387, 0.3736], ["Hf", 0.4778, 0.6356, 0.4817], ["Hf", 0.3274, 0.1107, 0.4876], ["O", 0.763, 0.0473, 0.4336], ["Sc", 0.6986, 0.8908, 0.5473], ["O", 0.3248, 0.9476, 0.5983], ["O", 0.6065, 0.8477, 0.8666], ["O", 0.7295, 0.2434, 0.5692], ["O", 0.4409, 0.0762, 0.7961], ["O", 0.4296, 0.4806, 0.3612], ["O", 0.4983, 0.2675, 0.9256], ["O", 0.5104, 0.0458, 0.0765], ["Hf", 0.3467, 0.1334, 0.9639], ["O", 0.9439, 0.6626, 0.9468], ["O", 0.2466, 0.2195, 0.3384], ["Hf", 0.8106, 0.9623, 0.8158], ["O", 0.7731, 0.1296, 0.1891], ["O", 0.938, 0.0742, 0.7065], ["O", 0.1671, 0.7376, 0.121], ["Sc", 0.6182, 0.1844, 0.4072], ["O", 0.0113, 0.9107, 0.8633], ["O", 0.2104, 0.5012, 0.1903], ["O", 0.109, 0.6968, 0.4181], ["O", 0.2867, 0.86, 0.8308], ["Hf", 0.1427, 0.9788, 0.7389], ["Hf", 0.9549, 0.7064, 0.5629], ["O", 0.1495, 0.1371, 0.591], ["O", 0.0545, 0.6084, 0.7111], ["Hf", 0.5961, 0.4619, 0.2405], ["Hf", 0.5642, 0.464, 0.913], ["Hf", 0.1278, 0.084, 0.229], ["O", 0.4506, 0.4879, 0.0993], ["Hf", 0.0076, 0.8143, 0.0306], ["O", 0.1824, 0.135, 0.8566], ["O", 0.0029, 0.9768, 0.1409], ["O", 0.4582, 0.7732, 0.089], ["O", 0.0389, 0.2339, 0.1366], ["Hf", 0.6405, 0.1816, 0.0543], ["O", 0.7168, 0.3504, 0.3436], ["O", 0.652, 0.0152, 0.679], ["O", 0.9487, 0.3316, 0.6265], ["Hf", 0.8854, 0.5448, 0.8255], ["O", 0.4736, 0.2082, 0.5553]]}, "run_times": ["r²SCAN and HSE06 on the channel in our DFT code, 2 runs (3 to 12 atoms): 24 to 45 s each on 16 vCPUs (AMD EPYC, Intel Xeon).", "melt, quench and vibrations of the glass with PET-MAD, 6 runs (87 atoms): 2,039 to 2,196 s each on 4 vCPUs (AMD EPYC).", "r²SCAN relaxation of the glass in our DFT code, 6 runs (87 atoms): 123 to 295 s each on 16 vCPUs (AMD EPYC, Intel Xeon).", "levels of the glass in our DFT code, once with HSE06 and twice with dielectric-dependent PBE0, 6 runs (87 atoms): 292 to 955 s each on 16 vCPUs (AMD EPYC, Intel Xeon).", "melt and quench of the film with PET-MAD, 16 runs (128 atoms): 948 to 3,147 s each on 4 vCPUs (AMD EPYC, Intel Xeon).", "relaxation of the sheet on the film with PET-MAD and D3, 16 runs (164 atoms): 314 to 752 s each on 4 vCPUs (AMD EPYC, Intel Xeon).", "r²SCAN+rVV10 relaxation of the stack in our DFT code, 16 runs (164 atoms): 110 to 326 s each on 16 vCPUs (AMD EPYC, Intel Xeon)."]}